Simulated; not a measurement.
{"material": "amorphous Ge₁₉Te₆₃Se₁₈", "family": "selector and phase-change alloys", "design": {"base": "Te", "second": "Ge", "second_percent": 19, "third": "Se", "third_percent": 18, "fourth": null, "fourth_percent": 0}, "nominal_atomic_percent": {"Ge": 19.0, "Se": 18.0, "Te": 63.0}, "method": "One cell of this glass, which learned potentials quenched from the melt and DFT then relaxed. One cell's values scatter about the glass's. The melts were cooled under a load, which was chosen to bring six trial glasses near their measured densities. So fast a quench leaves more disorder than a real glass has, and the composition may really crystallise or unmix. VASP then calculated the cells in r²SCAN+rVV10 at one k-point, without spin. A cell counts as relaxed if no force is over 0.15 eV/Å. A learned potential proposes how the ions follow a strain or a field, and directions in which it slides are pinned. That can leave one cell's modulus a fifth too high. The moduli are Voigt's averages, an upper bound. Neighbours are counted within 0.4 Å of the sum of their covalent radii but not across four-membered rings, and their means are over the atoms. The mean bond length averages each kind of bond's median. The formation energy is from the elements' crystals and molecules, whose runs had their own cutoff and k-meshes, with no correction. The electrons' responses are plain r²SCAN's. The spectrum is of independent electrons on a finer mesh, with the empty bands raised by HSE06's shift. Tauc's line is fitted where α is 100,000 to 400,000 per cm. The index is at 1550 nm, from that spectrum alone. The index leaves out the defects' absorption, below the Tauc gap or under 0.25 eV in r²SCAN. A nearly gapless cell's index can be a fifth from the others'.", "check_against_measurements": {"summary": "Against measurements on chalcogenide films and glasses, this method's mean error, and its root-mean-square error in a change, were: density 3% low and 4% (32 cases, and 1 with no value); Young's modulus 14% low and 20% (32 cases); index 7% high and 11% (18 cases); dielectric constant κ 4% high and 24% (8 cases, and 2 with no value); Tauc gap 22% low and 29% (27 cases). Over amorphous materials of all sorts, they were 1% high and 2% for 50 bond lengths, and 1% high and 13% for 53 coordination numbers. Between like materials the Tauc gap did no better than predicting no change. There were too few cases to judge dielectric constant κ. No formation energy or thermal conductivity was compared.", "properties": {"density": {"bar": "met", "least_change_taken_as_resolved": "10%"}, "Young's modulus": {"bar": "missed, with an error in a change of 20%, against a bar of 13% and 44% for predicting no change", "least_change_taken_as_resolved": "22%"}, "refractive index": {"bar": "missed, with an error in a change of 11%, against a bar of 3.5% and 22% for predicting no change", "least_change_taken_as_resolved": "13%"}, "mean bond length": {"bar": "missed, with an error in a change of 2.7% among films, against a bar of 2% and 22% for predicting no change", "least_change_taken_as_resolved": "4%"}, "mean coordination number": {"bar": "missed, with an error in a change of 13% (15% among films), against a bar of 10% and 69% for predicting no change", "least_change_taken_as_resolved": "17%"}}, "failed": {"Tauc gap, between like materials": "an error in a change of 29%, against a bar of 9% and 24% for predicting no change"}}, "atoms_in_the_cell": {"Ge": 19, "Se": 18, "Te": 63}, "density_g_per_cm3": 5.128, "youngs_modulus_gpa": 15.239, "mean_coordination": 2.38, "mean_bond_length_angstrom": 2.614, "formation_energy_ev_per_atom": 0.013, "refractive_index": 3.653, "tauc_gap_ev": 0.874, "bulk_modulus_gpa": 12.049, "shear_modulus_gpa": 5.91, "electronic_dielectric_constant": 11.42, "hse06_gap_between_levels_at_gamma_ev": 1.022, "failures": [], "structure_from_the_learned_potential": {"cubic_cell_side_angstrom": 15.057, "positions_angstrom": {"Ge": [[8.345, 13.923, 10.879], [3.673, 3.712, 11.144], [10.71, 3.557, 7.824], [12.45, 13.212, 5.713], [12.658, 6.482, 7.745], [10.577, 9.5, 5.516], [3.343, 13.728, 1.219], [1.006, 12.176, 6.745], [5.124, 6.672, 9.569], [0.346, 13.521, 3.259], [4.807, 3.097, 7.795], [10.376, 3.17, 1.754], [11.185, 1.444, 10.795], [9.876, 0.9, 14.115], [6.394, 11.578, 12.53], [13.467, 4.347, 0.466], [10.241, 5.649, 4.885], [3.203, 9.711, 8.246], [7.485, 7.619, 12.042]], "Se": [[11.938, 7.416, 5.476], [12.567, 10.863, 5.139], [5.319, 9.012, 9.031], [1.128, 8.996, 9.239], [3.908, 6.08, 11.562], [8.386, 11.551, 11.249], [7.366, 6.245, 10.087], [10.457, 5.801, 8.495], [1.961, 13.524, 5.011], [13.273, 14.497, 3.807], [9.305, 3.164, 14.658], [5.538, 2.786, 10.023], [1.474, 0.075, 1.882], [12.623, 2.41, 1.58], [10.51, 14.317, 10.026], [5.352, 14.982, 1.234], [10.953, 3.425, 5.448], [7.546, 6.077, 13.845]], "Te": [[2.59, 4.221, 3.964], [2.691, 12.692, 13.963], [2.628, 1.764, 7.372], [4.288, 0.557, 5.221], [12.902, 8.467, 9.563], [7.623, 0.166, 13.005], [4.274, 10.023, 0.396], [1.899, 6.25, 1.84], [9.158, 9.859, 7.627], [7.648, 7.844, 0.635], [2.975, 12.306, 8.437], [14.146, 13.727, 7.637], [11.658, 5.314, 13.854], [8.425, 13.379, 4.431], [5.342, 9.156, 12.557], [1.4, 3.121, 9.904], [1.786, 8.729, 15.021], [12.278, 1.046, 13.083], [5.568, 7.062, 2.295], [0.409, 11.213, 2.043], [6.245, 12.204, 5.554], [14.585, 10.822, 12.906], [13.398, 7.378, 13.358], [7.891, 6.049, 5.974], [9.815, 8.468, 11.401], [6.46, 2.131, 6.002], [9.344, 3.241, 11.111], [6.492, 4.911, 3.826], [0.674, 14.539, 10.93], [1.63, 9.019, 11.914], [14.274, 6.214, 2.2], [12.543, 11.619, 1.952], [10.401, 5.729, 2.297], [6.756, 11.987, 0.041], [14.047, 4.389, 6.065], [3.435, 11.538, 2.704], [6.882, 9.503, 5.412], [0.469, 9.757, 5.851], [4.356, 2.224, 2.224], [11.755, 8.945, 1.959], [0.717, 5.897, 12.846], [10.458, 9.079, 14.049], [11.579, 10.752, 8.839], [10.18, 14.61, 1.307], [4.578, 5.66, 7.263], [12.52, 12.763, 14.494], [3.748, 2.245, 13.288], [12.765, 2.303, 8.893], [3.175, 9.206, 5.68], [9.179, 9.414, 3.341], [9.656, 11.779, 14.724], [14.041, 12.218, 10.665], [8.937, 1.41, 3.005], [1.218, 5.851, 6.645], [10.141, 14.09, 6.538], [0.885, 5.884, 9.422], [4.945, 3.922, 0.068], [8.516, 2.429, 8.613], [6.371, 14.064, 9.198], [0.364, 2.701, 4.097], [0.79, 14.74, 13.616], [4.807, 13.443, 11.462], [0.33, 3.397, 14.078]]}}, "structure_relaxed_by_dft": {"cubic_cell_side_angstrom": 15.198, "positions_angstrom": {"Ge": [[8.314, 14.194, 11.095], [3.815, 3.963, 11.042], [10.928, 3.38, 7.941], [12.562, 13.427, 5.727], [12.786, 6.458, 7.826], [10.791, 9.569, 5.617], [3.173, 13.752, 1.064], [0.983, 12.415, 6.568], [5.226, 6.963, 9.501], [0.238, 13.889, 3.164], [5.05, 3.301, 7.73], [10.401, 3.261, 1.817], [11.266, 1.332, 11.023], [9.839, 1.039, 14.34], [6.334, 11.915, 12.837], [13.627, 4.258, 0.763], [10.377, 5.64, 5.102], [3.202, 9.973, 8.245], [7.616, 7.864, 12.106]], "Se": [[12.176, 7.486, 5.617], [12.64, 11.119, 4.984], [5.324, 9.328, 9.068], [1.217, 9.282, 9.331], [3.909, 6.37, 11.439], [8.438, 11.904, 11.753], [7.503, 6.686, 10.014], [10.742, 5.628, 8.716], [1.897, 13.848, 4.871], [13.285, 14.751, 3.807], [9.41, 3.358, 14.825], [5.773, 3.183, 10.001], [1.568, 0.222, 1.809], [12.589, 2.326, 1.719], [10.485, 14.423, 10.194], [5.358, 14.711, 0.811], [11.164, 3.393, 5.56], [7.324, 6.072, 13.653]], "Te": [[2.541, 3.904, 4.035], [2.523, 12.639, 13.99], [2.873, 1.944, 7.364], [4.6, 0.735, 4.947], [13.137, 8.251, 9.785], [7.601, 0.438, 13.142], [4.118, 10.131, 0.546], [1.85, 6.064, 2.218], [9.519, 10.003, 7.803], [7.854, 7.358, 0.597], [2.965, 12.566, 8.26], [14.306, 13.927, 7.616], [12.179, 5.133, 13.928], [8.586, 13.554, 4.486], [5.559, 9.408, 12.833], [1.74, 3.423, 9.573], [1.784, 8.622, 0.046], [12.261, 0.88, 13.365], [5.677, 6.976, 2.322], [0.025, 11.627, 1.893], [6.45, 12.242, 5.521], [14.432, 10.816, 12.936], [14.239, 6.896, 13.357], [7.93, 6.012, 6.115], [10.116, 8.343, 11.697], [6.697, 2.114, 6.045], [9.472, 3.209, 11.192], [6.555, 4.826, 3.931], [0.604, 14.716, 10.992], [1.553, 9.217, 12.538], [14.35, 6.084, 2.552], [12.267, 11.846, 1.885], [10.668, 5.756, 2.505], [6.635, 12.519, 0.254], [14.164, 4.562, 6.47], [3.131, 11.683, 2.699], [7.155, 9.518, 5.576], [0.397, 9.981, 5.724], [4.503, 2.686, 2.156], [12.114, 9.071, 2.124], [1.002, 4.971, 12.956], [10.873, 8.329, 14.395], [12.152, 10.563, 8.722], [9.943, 14.826, 1.367], [4.803, 5.88, 7.168], [11.223, 12.398, 14.484], [3.833, 2.586, 13.253], [12.911, 2.076, 9.127], [3.064, 9.273, 5.741], [9.221, 9.393, 3.574], [9.256, 10.528, 15.082], [14.226, 12.327, 10.706], [8.812, 1.606, 2.982], [0.96, 6.444, 6.268], [10.304, 14.44, 6.503], [1.522, 6.7, 8.996], [4.736, 4.403, 15.197], [8.703, 2.316, 8.698], [6.356, 14.253, 9.42], [0.205, 2.613, 4.093], [0.791, 14.879, 13.686], [4.683, 13.609, 11.659], [0.553, 3.149, 15.006]]}}, "run_times": ["melt and quench on a learned NEP in LAMMPS, and an anneal on PET-MAD-S 1.6, 6 runs (100 atoms): 673 to 1,241 s each on 4 vCPUs (AMD EPYC, Intel Xeon).", "r²SCAN+rVV10 relaxation in VASP, 6 runs (100 atoms): 994 to 2,488 s each on 16 vCPUs (AMD EPYC, Intel Xeon).", "r²SCAN response to a field in VASP, 2 runs (100 atoms): 2,287 to 7,754 s each on 16 vCPUs (Intel Xeon).", "r²SCAN+rVV10 force constants in VASP, 2 runs (100 atoms): 720 to 729 s each on 16 vCPUs (AMD EPYC).", "r²SCAN+rVV10 elastic constants in VASP, 6 runs (100 atoms): 1,198 to 2,299 s each on 16 vCPUs (AMD EPYC, Intel Xeon).", "HSE06 levels in VASP, 4 runs (100 atoms): 135 to 316 s each on 16 vCPUs (AMD EPYC, Intel Xeon).", "r²SCAN optical spectrum in VASP, 4 runs (100 atoms): 642 to 1,200 s each on 16 vCPUs (AMD EPYC, Intel Xeon).", "r²SCAN response to a field in VASP, with no result, 2 runs: 125 to 9,834 s each on 16 vCPUs (AMD EPYC, Intel Xeon)."]}